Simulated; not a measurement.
{"property": "core-level binding energies and their shifts (XPS)", "surface": "bare α-Al₂O₃(0001)", "species": "acetone (acetone), adsorbed whole. Its O is bonded to 1 Al of the surface.", "structure_from": "r²SCAN+rVV10 in our DFT code relaxed it, after a search with a learned potential. It's the lowest structure found in which the adsorbate stays whole, and its reactions, which may lead lower, weren't searched for. In that functional it lies at -1.75 eV from the clean slab and the free adsorbate.", "series": ["Core levels after adsorption of acetone on bare oxides, changing the oxide", "Core levels after adsorption of acetone on α-Al₂O₃(0001), changing how the surface is ended"], "slab": "The slab was cut from the bulk crystal, with 4 Al–O₃–Al layers, of which the lowest is held. Its back is bare and relaxed. Here its cell has 56 Al, 85 O, 3 C and 6 H in all, on 1.37 nm², which makes 0.73 of the added species per nm².", "definition": "A binding energy is the energy that takes one electron out of that atom's core shell, with the other electrons relaxed and the nuclei held, as in the main line of an X-ray photoelectron spectrum (XPS). It counts from the clean face's vacuum level, with the substrate's own lines held where they are on the clean face, as spectra are aligned in practice. A measured spectrum counts from the sample's Fermi level, and so lies several eV lower, so it's the distances between the lines here, the substrate's included, that compare with one. A shift is this line less the other, so that a positive one is a higher binding energy. Its initial-state part is the change in the depth of the shell's Kohn–Sham level without a hole, and its final-state part is the rest, which is negative where the hole is better screened. Satellites, multiplets and vibrations are left out.", "method": "Plane-wave PAW DFT in VASP 6.6.1, in r²SCAN, HSE06 and PBEsol, all on that one structure, with a cutoff of 450 eV, real-space projectors, Gaussian smearing of 0.05 eV, the Γ point, and the Coulomb kernel cut off across the vacuum. The PAW files are Al_GW, O, C and H. Each energy is the difference of two self-consistent total energies, with and without the hole (ΔSCF). The hole is spherical and has no spin, and the rest of the core is frozen. The runs have no spin. The electron leaves the slab. Our own classical correction turns the thin slab, with a hole in every cell, into a thick solid with one hole. It treats the hole as a charge in a layered dielectric (after Komsa and Pasquarello, Phys. Rev. Lett. 110, 095505, 2013), whose permittivity is the slab's own answer to a field in r²SCAN. With a hole the bands' fillings are held, with few or no empty bands, so VASP's warnings of too few bands and of their order are expected. The energy is minimised until a step gains under 3 meV, or for at most 16 steps (twice, if those still gain over 30), in PBEsol from the ground state's orbitals, and then in each other functional from the last one's. That aims at the state which grows out of the ground state, though where the hole pulls an empty level down, electrons can drift into it. Charges are Bader's, from critic2, and count the hole's own. They're only a rough guide to a shift, since a hole makes its atom's basin swell, and the border between two atoms of one element moves easily. So a species' gain of Bader electrons overstates what the hole draws from the slab, most of all where its atom is bonded to the surface. A bond here is a distance within about 0.4 Å of the sum of two covalent radii.", "scale": "The calculation gives only differences, so each functional is made to match one measured line of each element, which no shift depends on: O 1s at 539.9 eV in H2O gas (as given by Ozaki et al., 2016); C 1s at 290.84 eV in CH4 gas (as given by Wang and Chong, 2025); Al 2p3/2 at 72.7 eV from the Fermi level in aluminium (as given by Preobrajenski et al., 2021), with HSE06 made to match r²SCAN on AlCl3 gas instead. ", "known_errors": "Our lab check was on OH, water and small molecules on oxides, half of them on TiO₂. r²SCAN missed 14 measured shifts between two lines of one element in one sample by 0.30 eV on average, or 11% of their mean size (HSE06 by 0.31 eV and PBEsol by 0.29 eV), and by 1.1 at most, and had the right sign in 14 of the 14 of 0.2 eV or more. It missed 4 distances between lines of unlike elements by 0.34 eV on average, or 0.16% (HSE06 by 0.26 eV and PBEsol by 0.53 eV), and by 0.5 at most. That met our own marks. The scale of Al is set in a metallic crystal, and carries over to other materials less well. On such scales r²SCAN's binding energies of gases were off from measurements by -0.1 to +0.1 eV for Sn, -1.2 to -0.3 eV for Ti, -1.1 to -0.3 eV for Cr, +0.3 to +0.4 eV for Fe and +0.2 to +0.9 eV for Co (at most 0.3%), and no other element was tested. A distance between such a line and another element's has that error too, and shifts between like compounds should be surer. On the molecules by which we chose the PAW files, r²SCAN's shifts differed on average from those of all-electron PySCF, whose whole core relaxes, by 0.03 eV for O (2%; 8 molecules; 0.05 eV in the final-state part alone), 0.05 eV for C (1%; 10 molecules; 0.03 eV in the final-state part alone) and 0.15 eV for Al (6%; 6 molecules; 0.09 eV in the final-state part alone). In tests on a few insulators and semiconductors, a line moved by 0.03 eV on average and 0.16 at most with the holes twice as far apart, at the same coverage (21 holes, in PBEsol); by 0.03 eV on average and 0.10 at most with a thicker slab (9 holes, in PBEsol); by 0.01 eV on average and 0.08 at most with a finer k-mesh (15 holes, in PBEsol); by 0.03 eV on average and 0.13 at most with a cutoff of 600 eV and exact projectors (9 holes, in r²SCAN). Between our thin slabs of one compound, the distance of the substrate's own lines from each other varies by up to about 0.4 eV (0.7 in SrTiO₃). No shift of a surface species from a free molecule was checked against measurements, and such a one also has the error of the face's vacuum level. The lines are for this coverage, and include the field of the species in the other cells. In three PBEsol tests outside metals, a quarter of the coverage moved a line by 0.14 to 0.37 eV, or 14 to 27% of the species' change to the vacuum level. A line also depends on its structure: bonds 0.02 Å shorter moved one molecule's Hf 4f by 0.22 eV.", "substrate": {"about": "Its own lines are of a hole on one atom near the clean slab's middle, which is only 3 Å under its outermost atoms, moved by their initial-state shifts to the mean of that element's atoms there.", "binding_energy_eV": {"Al 2p3/2": {"r²SCAN": 78.69, "HSE06": 78.57, "PBEsol": 78.47}, "O 1s": {"r²SCAN": 535.34, "HSE06": 535.24, "PBEsol": 535.46}}, "electronic_permittivity_in_the_slab's_middle_in_r²SCAN": 3.2, "change_of_the_vacuum_level_from_the_clean_face's_in_r²SCAN_eV": -1.0}, "lines": [{"line": "O 1s", "atom": "O1", "which_is": "O in acetone, bonded to C, and to Al of the surface", "atoms_like_it_with_itself": 1, "bond_lengths_ang": {"C": [1.24], "surface Al": [1.87]}, "height_over_the_clean_face's_outermost_heavy_atom_ang": 2.2, "rerun": "So r²SCAN and HSE06 were run again from r²SCAN's own ground state, which stops sooner, with less of that transfer, and those are the values here. Where a transfer is real, the first value may be the better one. PBEsol's correction for the images takes the new dipole too. At first r²SCAN gave 538.79 eV.", "doubt": "Its energy was slow to settle, probably as electrons drifted into a level that the hole pulls down. So every functional's value may include some or all of that transfer, and a measured line may be split, or lie higher. ", "binding_energy_eV": {"r²SCAN": 538.97, "HSE06": 539.05, "PBEsol": 538.9}, "shifts": [{"from": "the substrate's own line", "eV": {"r²SCAN": 3.64, "HSE06": 3.82, "PBEsol": 3.43}, "initial-state_part_in_r²SCAN_eV": 3.18, "final-state_part_in_r²SCAN_eV": 0.46}, {"from": "free acetone's O bonded to C", "eV": {"r²SCAN": 1.19, "HSE06": 1.26, "PBEsol": 1.01}, "initial-state_part_in_r²SCAN_eV": 2.47, "final-state_part_in_r²SCAN_eV": -1.28}], "in_r²SCAN": {"bader_charge_without_and_with_the_hole_e": [-1.29, -0.76], "species'_gain_of_bader_electrons_with_the_hole": 0.3, "correction_for_the_hole's_images_already_included_eV": 2.48}}, {"line": "C 1s", "atom": "C2", "which_is": "C in acetone, bonded to O and 2 C", "atoms_like_it_with_itself": 1, "bond_lengths_ang": {"O": [1.24], "C": [1.48, 1.49]}, "height_over_the_clean_face's_outermost_heavy_atom_ang": 3.0, "binding_energy_eV": {"r²SCAN": null, "HSE06": null, "PBEsol": null}}, {"line": "C 1s", "atom": "C3", "which_is": "C in acetone, bonded to 3 H and C", "atoms_like_it_with_itself": 1, "bond_lengths_ang": {"H": [1.09, 1.1, 1.1], "C": [1.48]}, "height_over_the_clean_face's_outermost_heavy_atom_ang": 2.6, "binding_energy_eV": {"r²SCAN": 290.92, "HSE06": 290.98, "PBEsol": 290.83}, "shifts": [{"from": "free acetone's C bonded to 3 H and C", "eV": {"r²SCAN": -0.21, "HSE06": -0.19, "PBEsol": -0.3}, "initial-state_part_in_r²SCAN_eV": 0.86, "final-state_part_in_r²SCAN_eV": -1.07}], "in_r²SCAN": {"bader_charge_without_and_with_the_hole_e": [-0.08, -1.15], "species'_gain_of_bader_electrons_with_the_hole": 0.15, "correction_for_the_hole's_images_already_included_eV": 2.57}}, {"line": "C 1s", "atom": "C4", "which_is": "C in acetone, bonded to 3 H and C", "atoms_like_it_with_itself": 1, "bond_lengths_ang": {"H": [1.09, 1.09, 1.09], "C": [1.49]}, "height_over_the_clean_face's_outermost_heavy_atom_ang": 4.5, "doubt": "Its energy was slow to settle, probably as electrons drifted into a level that the hole pulls down. So every functional's value may include some or all of that transfer, and a measured line may be split, or lie higher. ", "binding_energy_eV": {"r²SCAN": 291.75, "HSE06": 291.88, "PBEsol": 291.66}, "shifts": [{"from": "free acetone's C bonded to 3 H and C", "eV": {"r²SCAN": 0.62, "HSE06": 0.72, "PBEsol": 0.53}, "initial-state_part_in_r²SCAN_eV": 1.46, "final-state_part_in_r²SCAN_eV": -0.84}], "in_r²SCAN": {"bader_charge_without_and_with_the_hole_e": [0.03, -1.12], "species'_gain_of_bader_electrons_with_the_hole": 0.18, "correction_for_the_hole's_images_already_included_eV": 2.78}}, {"line": "Al 2p3/2", "atom": "Al5", "which_is": "surface Al bonded to 3 O, and to O of the species", "atoms_like_it_with_itself": 1, "bond_lengths_ang": {"O": [1.72, 1.72, 1.72], "species O": [1.87]}, "height_over_the_clean_face's_outermost_heavy_atom_ang": 0.3, "binding_energy_eV": {"r²SCAN": 78.47, "HSE06": 78.41, "PBEsol": 78.37}, "shifts": [{"from": "the substrate's own line", "eV": {"r²SCAN": -0.22, "HSE06": -0.16, "PBEsol": -0.1}, "initial-state_part_in_r²SCAN_eV": -0.64, "final-state_part_in_r²SCAN_eV": 0.42}], "in_r²SCAN": {"bader_charge_without_and_with_the_hole_e": [2.48, 2.99], "correction_for_the_hole's_images_already_included_eV": 2.28}}], "agreement_of_the_functionals": {"shifts_whose_sign_they_agree_on": 4, "shifts_whose_sign_they_disagree_on": 0, "other_shifts_within_0.1_eV_of_zero_in_one_or_more": 1, "their_mean_span": "0.21 eV, or 18% of the shifts' mean size"}, "clean_face's_top_atoms'_binding_energies_in_r²SCAN_eV": ["Al bonded to 3 O, 0.0 Å deep: 79.04", "O bonded to 3 Al, 0.1 Å deep: 535.48", "Al bonded to 6 O, 1.0 Å deep: 78.19", "Al bonded to 6 O, 1.3 Å deep: 78.65"], "structure": {"about": "In Å, with z along the outward normal. The atoms with lines are numbered, and the rest of the species and the slab's nearest atoms follow.", "cell_ang": [[12.576, 0.0, 0.0], [-6.288, 10.891, 0.0], [0.0, 0.0, 22.0]], "atoms": ["O1 0.00 0.00 0.00", "C2 -0.78 -0.50 0.82", "C3 -1.91 -1.38 0.44", "C4 -0.57 -0.19 2.26", "Al5 0.08 0.00 -1.87", "H -1.47 0.30 2.65", "H -0.48 -1.12 2.82", "H 0.30 0.44 2.41", "H -1.51 -2.26 -0.07", "H -2.52 -0.89 -0.33", "H -2.50 -1.67 1.30", "O 1.62 -0.58 -2.36", "O -0.19 1.63 -2.36", "O -1.19 -1.03 -2.39", "O -3.78 -1.44 -2.34", "O -1.93 -3.68 -2.34", "O -2.84 0.96 -2.32", "Al 2.74 0.52 -3.20", "Al -0.81 -2.57 -3.21", "Al -1.70 2.06 -3.20", "O 0.69 -3.00 -2.32", "O 2.37 2.04 -2.33", "O 1.38 1.01 -4.51", "O -1.46 0.64 -4.51", "O 0.29 -1.64 -4.51", "Al 0.96 2.57 -3.48", "Al 1.85 -2.05 -3.48", "Al -2.59 -0.51 -3.49", "Al -3.52 -3.12 -2.42", "Al 0.07 0.00 -5.35"]}, "run_times": ["the ground state of a slab in VASP, in PBEsol and then r²SCAN and then HSE06, with its answer to a field (150 atoms): 1,686 s on 16 vCPUs (AMD EPYC).", "a core hole of a slab in VASP, in PBEsol and then r²SCAN and then HSE06, 5 runs (150 atoms): 900 to 1,432 s each on 16 vCPUs (AMD EPYC).", "a core hole of a slab in VASP, in r²SCAN and then HSE06 (150 atoms): 1,458 s on 16 vCPUs (AMD EPYC)."]}